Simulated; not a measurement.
{"formula": "Li2UMoO6", "space_group": "P1", "property": "altermagnetism and spin splitting", "method": {"name": "r²SCAN+U (U = 1 eV on uranium and 2.7 eV on Mo)", "program": "dft", "known_error": "Its classing of a given order agreed with a second analysis for all 137 antiferromagnets in our tests, so it is as sure as the calculated order and structure."}, "notes": ["These values belong to the calculated collinear order, which may well not be the real one, and another order would have others.", "The values leave out spin–orbit coupling.", "The remaining notes are on the crystal's structure and ground state.", "The gap in r²SCAN+U may be too narrow, but a U on Mo or W can also open a gap in a crystal that is really a metal.", "r²SCAN+U can choose the wrong magnetic order, or give one to a crystal that really has none.", "With a U, an order of the d orbitals can distort a crystal far more than it really does."], "caution": "The crystal's structure or ground state is in some doubt; see the notes after the results.", "structure": {"cell": {"a": 5.224, "b": 5.267, "c": 5.624, "alpha": 62.84, "beta": 62.4, "gamma": 60.31}, "sites": [["Li", "1a", 0, 0, 0], ["Li", "1a", 0.487, 0.5076, 0.5069], ["U", "1a", 0.2745, 0.2844, 0.1584], ["Mo", "1a", 0.7739, 0.7887, 0.6562], ["O", "1a", 0.0445, 0.3961, 0.8948], ["O", "1a", 0.1538, 0.89, 0.3919], ["O", "1a", 0.4003, 0.6747, 0.8813], ["O", "1a", 0.5358, 0.1775, 0.3913], ["O", "1a", 0.6736, 0.0408, 0.8859], ["O", "1a", 0.88, 0.5613, 0.3941]], "relaxed_in": "r²SCAN+U (U = 1 eV on uranium and 2.7 eV on Mo)", "starting_structure": "a calculated one from the Alexandria database"}, "values": {"is_altermagnet": false, "largest_spin_moment_within_a_sphere_μB": 1.05}, "ground_state": {"method": "r²SCAN+U", "program": "dft", "energy_above_hull_meV_per_atom": 93, "magnetic_order": "antiferromagnetic", "kind_of_order_is_decided_in_this_method": false}, "notes_on_the_results": {"notes": ["In the calculated order, spins are opposed in all of the Mo–Mo pairs at 5.22 Å and in half at 5.27 Å. The real crystal's pattern can be another.", "It isn't an altermagnet, since a translation takes one spin's atoms to the other's, which makes the two spins' bands the same at every k-point. None of the orders that were searched is one.", "The remaining notes are on the crystal's structure and ground state.", "The crystal's relaxation began in space group R3 with 10 atoms in the primitive cell, and didn't keep that symmetry.", "Started from a learned potential's guess instead, DFT relaxes the crystal into another form, with space group R-3 and 11.46 Å³ per atom, which is 5 meV per atom lower.", "The magnetic order is undecided, since the lowest states are too close to rank with confidence."]}}